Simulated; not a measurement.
{"formula": "ScZr2Pd3", "space_group": "P4/mmm", "property": "Bader charges", "method": {"name": "r²SCAN, with Bader's analysis of the density", "program": "our DFT code", "known_error": "In our tests on over 100 crystals, our DFT code's and VASP's mean charges of an element differed by 0.01 e in the median, and by about 0.3 e at most, in perchlorates, where our DFT code's match a calculation with all the electrons."}, "notes": ["Sites are numbered by element in the order of the structure's list, and are given only where an element's atoms differ by 0.05 e or more.", "A Bader charge is not an oxidation state: in a salt it's usually smaller, and in an alloy it also counts how the atoms share the space.", "Our own script averages the atoms' charges, and gives any maximum of the density on a bond between two like atoms of a non-metal or metalloid to those atoms.", "Electrons between the atoms, as in an electride, count as an atom's unless the density has a maximum there."], "caution": "The crystal's structure or ground state is in some doubt; see the notes after the results.", "structure": {"cell": {"a": 3.253, "c": 10.384}, "sites": [["Sc", "1a", 0, 0, 0], ["Zr", "2g", 0, 0, 0.3307], ["Pd", "1d", 0.5, 0.5, 0.5], ["Pd", "2h", 0.5, 0.5, 0.1587]], "relaxed_in": "r²SCAN", "starting_structure": "a calculated one from the Alexandria database"}, "values": {"mean_charges_e": {"Sc": 1.59, "Zr": 1.49, "Pd": -1.52}, "charges_of_unlike_sites_e": {"Pd1": -1.49, "Pd2": -1.54}, "mean_basin_volumes_Å3": {"Sc": 10.7, "Zr": 14.8, "Pd": 23.2}}, "ground_state": {"method": "r²SCAN", "program": "our DFT code", "energy_above_hull_meV_per_atom": 71, "magnetic_order": "antiferromagnetic", "kind_of_order_is_decided_in_this_method": false}, "notes_on_the_results": {"notes": ["The remaining notes are on the crystal's structure and ground state.", "The magnetic order is undecided, since the lowest states are too close to rank with confidence. DFT often gives a metal weak moments that the real one lacks, so this one's may not be real."]}, "run_times": {"this_property": ["Our DFT code, r²SCAN single point with Bader charges (6 atoms, 768 k-points, spin-polarised): 1.9 min on 4 vCPUs (AMD EPYC)."]}}